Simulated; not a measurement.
{"formula": "BaPd3Sn2", "space_group": "P6mm", "property": "relaxed structure and formation energy", "method": {"name": "r²SCAN", "program": "dft", "known_error": "On alloys and other crystals with few anions or none in our tests, it missed measured formation enthalpies by 0.05 eV per atom and volumes by 1.5% on average. Its competing phases and elements may have used one too. Put on one zero, their energies agreed within 0.13 meV per atom in nine of ten, but about one magnetic run in fifty ended in another state."}, "notes": ["The values with spin–orbit coupling rest on a further run, with no atom moved. All the others leave it out.", "The hull is built from a list of measured and predicted phases of these elements, in the same method. Most of those were relaxed by a learned potential and then loosely by DFT, which in a few left the potential's cell as it was.", "In our tests the cohesive energies of 22 transition metals missed by 0.4 eV per atom on average, and a compound carries its elements' errors in proportion.", "The states at the Fermi level are averaged over about 0.1 eV.", "The formation energy is relative to bcc Ba, fcc Pd (ferromagnetic in r²SCAN, unlike the real metal; the moments lower that metal by about 10 meV per Pd atom) and grey Sn.", "r²SCAN puts grey tin, the reference for Sn, about 0.1 eV per atom too far below white tin, the metal (against the real difference in Mehl et al., arXiv:2010.07168). So a metal's formation energy can be about 0.1 eV too high for each Sn atom, as our fit to measured intermetallics also finds, with a wide scatter. That changes its energy above the hull only where elemental Sn is a competing phase."], "structure": {"cell": {"a": 6.104, "c": 4.199}, "sites": [["Ba", "1a", 0, 0, 0], ["Pd", "3c", 0.5, 0, 0.3061], ["Sn", "2b", "1/3", "2/3", 0.7945]], "relaxed_in": "r²SCAN", "before_relaxation": {"source": "a calculated one, made by putting other elements into a structure from the Materials Project or the Crystallography Open Database and relaxing it with the learned potential PET-OMat", "space_group": "P6mm", "cell": {"a": 6.155, "c": 4.218}, "sites": [["Ba", "1a", 0, 0, 0], ["Pd", "3c", 0.5, 0, 0.3464], ["Sn", "2b", "1/3", "2/3", 0.838]]}}, "values": {"formation_energy_eV_per_atom": -0.656, "energy_above_hull_meV_per_atom": 42, "cohesive_energy_eV_per_atom": 4.13, "band_gap_eV": 0.0, "states_at_fermi_level_per_eV_per_atom": 0.4, "unenhanced_sommerfeld_coefficient_mJ_per_K2_per_mol_of_atoms": 0.95, "density_g_per_cm3": 8.51, "volume_Å3_per_atom": 22.58, "magnetic_order": "none", "formation_energy_with_spin_orbit_eV_per_atom": -0.652, "band_gap_with_spin_orbit_eV": 0.0, "states_at_fermi_level_with_spin_orbit_per_eV_per_atom": 0.41, "dimensions_of_bonding": 3, "is_polar": true, "nearest_neighbours_Å": {"Pd–Sn": 2.7, "Ba–Pd": 3.31}, "neighbours": {"Ba": "6 Pd at 3.31 Å, 6 Sn at 3.63 Å and 2 Ba at 4.20 Å", "Pd": "4 Sn (2 at 2.70 and 2 at 2.78 Å), 4 Pd at 3.05 Å and 2 Ba at 3.31 Å", "Sn": "6 Pd (3 at 2.70 and 3 at 2.78 Å), 3 Sn at 3.52 Å and 3 Ba at 3.63 Å"}, "lowest_mixture_of_other_formulas": [{"formula": "BaPd4Sn2", "space_group": "I4/mcm", "share_of_atoms": 0.583, "formation_energy_eV_per_atom": -0.66, "structure_is_from": "Alexandria"}, {"formula": "BaPd2Sn2", "space_group": "P2_1/m", "share_of_atoms": 0.417, "formation_energy_eV_per_atom": -0.752, "structure_is_from": "OQMD"}], "energy_above_that_mixture_meV_per_atom": 42}, "notes_on_the_results": {"notes": ["DFT reaches this structure both by itself and after a learned potential has taken the relaxation's first steps. No distortion of lower symmetry was looked for, except any that an order of spins or orbitals brings, so the crystal may be unstable against one.", "Another structure of this formula, one from Alexandria in space group P6/mmm, lies 11 meV per atom above the crystal.", "No lower state came from starting with parallel spins."]}, "run_times": {"relaxation_and_ground_state": ["r²SCAN single point, 6 runs (6 atoms): from 7 s (96 k-points, spin-polarised) to 23 s (768 k-points) on 4 vCPUs, summing to 75 s.", "r²SCAN relaxation, 3 runs (6 atoms): from 14 s (175 k-points, 5 steps) to 30 s (768 k-points, 5 steps) on 4 vCPUs, summing to 73 s.", "r²SCAN single point with band energies (6 atoms, 490 k-points, bands at 164 k-points): 15 s on 4 vCPUs (Intel Xeon 6975P-C).", "r²SCAN single point with density of states (6 atoms, 175 k-points, 1,400-point k-mesh for the density of states): 10 s on 4 vCPUs (AMD EPYC 9R45).", "r²SCAN+SOC single point with density of states (6 atoms, 175 k-points, 1,400-point k-mesh for the density of states): 69 s on 4 vCPUs (Intel Xeon 6975P-C).", "Together these used 16 vCPU-minutes."]}}